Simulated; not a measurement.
{"formula": "Rb3YF7", "space_group": "Cm", "property": "band gap", "method": {"name": "HSE06, without phonons or spin–orbit coupling", "program": "dft", "known_error": "We have no test on such magnets, and in our tests on 44 magnetic insulators of 3d metals HSE06 missed the measured gap by 0.7 eV on average."}, "notes": ["Coordinates of k are in the reciprocal axes of the conventional cell.", "The remaining notes are on the crystal's structure and ground state.", "r²SCAN can choose the wrong magnetic order, or give one to a crystal that really has none."], "caution": "The crystal's structure or ground state is in some doubt; see the notes after the results.", "values": {"band_gap_eV": 3.14, "gap_type": "direct", "valence_top_at": "zone-boundary point k = (0, 1, 0)", "conduction_bottom_at": "zone-boundary point k = (0, 1, 0)", "least_direct_gap_eV": 3.14, "sizes_of_the_largest_moments_within_atomic_spheres_μB": {"F": 0.48}}, "structure": {"cell": {"a": 9.327, "b": 9.822, "c": 6.377, "beta": 131.37}, "sites": [["Rb", "2a", 0, 0, 0], ["Rb", "4b", 0.0399, 0.2641, 0.5366], ["Y", "2a", 0.4777, 0, 0.9791], ["F", "2a", 0.1935, 0, 0.5693], ["F", "2a", 0.3608, 0, 0.1805], ["F", "2a", 0.6479, 0, 0.8609], ["F", "4b", 0.246, 0.4014, 0.409], ["F", "4b", 0.4421, 0.2209, 0.9204]], "relaxed_in": "r²SCAN", "starting_structure": "a calculated one from the Alexandria database"}, "ground_state": {"method": "r²SCAN", "program": "dft", "energy_above_hull_meV_per_atom": 41, "band_gap_eV": 1.37, "magnetic_order": "ferromagnetic", "kind_of_order_is_decided_in_this_method": false}, "notes_on_the_results": {"notes": ["Both edges belong to the minority spin.", "The remaining notes are on the crystal's structure and ground state.", "The crystal's relaxation moved far from the starting structure.", "The magnetic order is undecided, since the lowest states are too close to rank with confidence.", "The gap depends on the order: in r²SCAN and on the same k-points, another state, with opposed spins and no net moment, has a gap that is 0.07 eV wider."]}, "run_times": {"this_property": ["HSE06 single point with band energies (11 atoms, 36 k-points, bands at 4 k-points, spin-polarised): 54 s on 16 vCPUs (Intel Xeon)."]}}